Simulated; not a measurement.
{"formula": "CsCe2Br7", "space_group": "Pnma", "property": "magnetic ground state among collinear orders", "method": {"name": "r²SCAN+U (U = 1 eV on Ce)", "program": "dft", "known_error": "On oxides and halides of Ce and uranium we have tested it on only two measured magnets, which are too few to give its error."}, "notes": ["The moments are spins alone, and a site's is that within a sphere whose radius is about 0.4 of its atom's shortest bond.", "A label such as Ce1 counts that element's sites, in the structure's order.", "In our tests on UO₂, CeO₂ and CeF₃, the gap in r²SCAN+U was about 1 to 3 eV too narrow (against the measured gaps in Chen and Kaltsoyannis, J. Phys. Chem. C 126, 11426, 2022; Lukens et al., Chemical Science, 2023; and Itoh et al., Journal of Luminescence, 2009)."], "caution": "Some of these results are doubtful; see the notes after them.", "values": {"magnetic_order": "ferromagnetic", "kind_of_order_is_decided_in_this_method": false, "net_moment_μB_per_formula_unit": 2.0, "magnetisation_T": 0.062, "site_moments_μB": {"Ce1": 1.0, "Ce2": 1.0}, "list_of_orders": [{"order": "spins opposed in none of the Ce1–Ce2 pairs at 4.20 Å and half at 7.06 Å", "energy_meV_per_magnetic_atom": -0.2}, {"order": "spins opposed in none of the Ce1–Ce2 pairs at 4.20 Å and all at 7.06 Å", "energy_meV_per_magnetic_atom": -0.2}, {"order": "spins opposed in half of the Ce1–Ce2 pairs at 4.20 Å and half at 7.06 Å", "energy_meV_per_magnetic_atom": -0.1}, {"order": "spins opposed in 1/4 of the Ce1–Ce2 pairs at 4.20 Å and 1/4 at 7.06 Å", "energy_meV_per_magnetic_atom": -0.1}, {"order": "spins opposed in all of the Ce1–Ce2 pairs at 4.20 Å and all at 7.06 Å", "energy_meV_per_magnetic_atom": -0.1}, {"order": "parallel spins", "energy_meV_per_magnetic_atom": 0}]}, "structure": {"cell": {"a": 14.091, "b": 7.636, "c": 13.926}, "sites": [["Cs", "4c", 0.0494, 0.25, 0.192], ["Ce", "4c", 0.2372, 0.25, 0.5381], ["Ce", "4c", 0.251, 0.25, 0.8397], ["Br", "4c", 0.3988, 0.25, 0.6849], ["Br", "8d", 0.1152, 0.0099, 0.4195], ["Br", "8d", 0.1275, 0.01, 0.9579], ["Br", "8d", 0.1742, 0.0035, 0.691]], "relaxed_in": "r²SCAN+U (U = 1 eV on Ce)", "starting_structure": "a measured one from the Crystallography Open Database"}, "ground_state": {"method": "r²SCAN+U", "program": "dft", "energy_above_hull_meV_per_atom": 0}, "notes_on_the_results": {"notes": ["By their coarse meshes of k-points, the list's energies can be several meV off.", "The lowest orders that were compared lie within 1 meV per magnetic atom of each other, so in this method the crystal would order only below about 10 K, if at all, unless other pairs of spins couple more strongly.", "The magnetic order is undecided, since the lowest states are too close to rank with confidence. One of them has a net moment of 1.5 μB per formula unit, and the values are for another.", "This is the lowest state found from 40 collinear starts. The list's distances and energies, per Ce, are from rougher runs with fewer k-points, on the structure relaxed from parallel spins. The differences below zero are too small for those runs to tell, and the lowest had no final run. In the rougher runs, an opposed order at 0.0 meV per Ce has a gap in r²SCAN+U that is 0.07 eV wider than parallel spins'. The list leaves out further states, from −0.1 up.", "The electrons with a U may settle in several states, and this is the lowest that a search found in this cell. The moment on Ce is the spin alone, without the orbital moment, which opposes the spin and is usually larger. A run that starts from free atoms' orbitals, with high parallel spins, ends instead in another insulating state. That lies 17 meV per atom above the lowest state that a search of the orbitals finds, with both on a starting guess that a learned potential had relaxed and DFT hadn't."]}}